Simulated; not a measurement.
{"material": "amorphous SiO₂/largely crystalline HfO₂ with an oxide layer of 50% Na and 50% Ti", "family": "dipole layers between amorphous silica and largely crystalline hafnia", "design": {"dopant": "Ti", "codopant": "Na", "share": 50}, "added_cations_1e14_per_cm2": {"Na": 3.63, "Ti": 3.63}, "method": "Learned potentials made this structure. NEP89 quenched the two films, and PET-MAD relaxed them, and then, with every mass set to 25 u, melted the middle of the stack at 5000 K, held it at 3200 K for 4.5 ps, cooled it to 1400 K in 9 ps and then to 100 K, and relaxed it. r²SCAN at 500 eV (PAW, Γ point, dipole correction) then relaxed it for up to 12 steps, towards 0.12 eV/Å. Atoms tagged 0 stayed where the potentials put them, and those tagged 2 moved as one body. The undoped stacks' and crystalline oxides' values were calculated beforehand in the DFT code, with the same PAW files. A threshold shift is the vacuum step of a blank, which is the same stack with a layer of HfO₂, less this stack's.", "check_against_measurements": "This method missed its check: for six elements, differences between mean shifts were 0.32 V off, where 0.25 was allowed and predicting no change gives 0.44. That supports a large change's direction, and not its size. The other quantities are unchecked. No measured shift was compared for Na. Measured with Ti alone, in other stacks: about +0.25 V for 1 nm of its oxide (Maeng et al., Applied Physics Letters 96, 082905, 2010).", "limits": "There is no silicon channel, gate metal or fixed charge, and the layer was put at the interface by hand. The potentials have no explicit long-range electrostatics. PET-MAD's energies favour large dipoles more than r²SCAN's do, so it probably exaggerates differences between layers. The slab's free faces can set its gap. The melt's height is fixed by an assumed volume for each oxide, which the added thickness mostly repeats.", "note": "This is one small glass. Its step scatters from glass to glass by 0.6 to 1.2 V, depending on the layer, so only the mean of many is a prediction. A state's shares are as the DFT code divides it among the atoms, and another division would give other shares.", "zero_of_the_shifts": "The blank only adds HfO₂ to HfO₂, which should shift nothing, yet its vacuum step lies 0.26 ± 0.05 V from that of the stack with no layer, for an unknown cause. So the zero of these shifts is unsure by about that much, and those from the blank were mostly more negative than the measured ones.", "threshold_shift_of_all_cells_V": {"mean": -0.97, "standard_error": 0.075, "cells": 127, "mean_from_the_stack_with_no_layer": -0.704}, "r2SCAN": {"vacuum_step_hafnia_less_silica_eV": -1.948, "slab_gap_eV": 3.156, "highest_filled_state_shares": {"Si": 0.0, "O": 0.91, "Hf": 0.05, "Ti": 0.02, "Na": 0.01}, "lowest_empty_state_shares": {"Si": 0.0, "O": 0.2, "Hf": 0.05, "Ti": 0.75, "Na": 0.0}, "threshold_shift_V": -0.074, "largest_force_left_eV_per_angstrom": 0.061, "dopants": {"Na": {"effective_coordination_number": 4.16, "oxygen_bond_angstrom": 2.429, "share_of_its_oxygens_on_Si": 0.6, "share_of_its_oxygens_on_Hf": 0.67}, "Ti": {"effective_coordination_number": 4.14, "oxygen_bond_angstrom": 1.849, "share_of_its_oxygens_on_Si": 0.35, "share_of_its_oxygens_on_Hf": 0.59}}, "Si_O_Si_bridges": 41, "oxygens_on_one_Si": 14, "O_O_bonds": 0}, "structure_from_the_learned_potentials": {"cell_angstrom": [10.5, 10.5, 29.0], "elements": "Si O Si O Si O Si Si O O O Si O Si O O O Si O O O O Si O Si O O O O Si O O O O O O Si Si Si Si Si O O O O O Si O O O O O O O O O Si O O O Si Si O O O Si O Si O O Si Si O O Hf Hf O O Hf O Hf O O O O Hf Hf O Hf O Hf O O Hf O O O O O Hf O Hf O O O O Hf O O O O Hf O O Hf O O Hf Hf O O Hf O Hf Hf O Hf O O O Hf O O O Hf O O O O O O Hf Hf O Ti O O Na Na O Ti O O Ti Ti O O O Na O Na O", "tags": "010100001111110111111101100110010010111010000111100000100001010011010010121221122121122112221112211121211111221211112211122212121221221222121222111111111111111111", "positions_angstrom": [[3.743, 9.258, 7.447], [5.12, 1.096, 10.885], [0.996, 9.025, 6.606], [2.622, 5.08, 11.543], [5.669, 6.847, 7.613], [3.729, 0.395, 7.661], [1.188, 6.043, 6.286], [9.689, 3.949, 6.055], [5.519, 8.899, 12.102], [2.395, 8.141, 12.321], [5.385, 3.73, 11.096], [8.752, 1.13, 9.509], [10.254, 8.803, 12.321], [1.274, 5.729, 10.933], [6.398, 7.084, 9.038], [0.359, 5.663, 16.091], [4.984, 4.793, 15.979], [5.968, 5.034, 11.861], [0.376, 4.672, 10.08], [9.188, 10.21, 10.233], [6.028, 4.829, 13.478], [0.364, 6.302, 12.128], [3.985, 4.706, 6.408], [7.293, 5.4, 10.975], [2.572, 3.582, 12.24], [5.349, 4.508, 5.482], [6.988, 3.467, 7.316], [8.935, 2.283, 10.581], [6.077, 1.74, 13.643], [10.188, 5.199, 8.721], [9.614, 4.097, 7.682], [7.468, 10.278, 12.345], [8.946, 6.193, 9.005], [3.477, 3.138, 6.646], [1.56, 7.032, 10.009], [4.702, 2.614, 8.728], [6.34, 4.869, 15.069], [0.169, 7.211, 15.642], [4.602, 2.542, 10.363], [4.295, 1.884, 7.343], [7.586, 7.674, 15.243], [2.595, 9.152, 6.298], [4.532, 5.652, 7.658], [8.241, 4.316, 5.35], [0.747, 9.041, 8.217], [3.065, 2.598, 10.992], [0.878, 7.715, 12.731], [7.852, 7.892, 11.002], [1.027, 7.446, 14.296], [8.18, 1.117, 6.311], [0.695, 7.567, 5.939], [9.844, 1.242, 8.321], [0.072, 10.287, 6.118], [0.232, 5.026, 5.469], [1.339, 9.642, 10.469], [2.716, 5.594, 5.883], [6.854, 4.629, 6.164], [5.634, 1.477, 6.531], [7.288, 1.22, 8.722], [8.211, 3.551, 12.875], [9.772, 1.103, 6.669], [7.179, 8.692, 12.238], [5.046, 8.304, 7.111], [3.22, 8.6, 8.84], [4.962, 6.293, 11.734], [7.656, 6.627, 9.982], [6.85, 6.189, 6.674], [1.711, 8.505, 9.397], [0.929, 5.877, 7.897], [10.278, 2.436, 5.871], [10.438, 10.014, 11.245], [7.044, 1.832, 7.226], [4.064, 6.804, 17.811], [3.068, 3.159, 21.638], [4.041, 1.752, 14.797], [1.819, 6.651, 23.224], [5.922, 4.906, 23.648], [6.454, 6.275, 18.572], [3.307, 10.23, 19.527], [0.672, 4.902, 23.65], [1.819, 3.153, 23.224], [4.414, 1.446, 20.006], [8.317, 3.153, 21.638], [9.437, 1.445, 20.058], [9.251, 1.64, 14.146], [9.731, 8.401, 22.12], [7.069, 3.154, 23.224], [4.156, 7.399, 14.344], [2.791, 2.898, 19.481], [0.674, 8.402, 23.644], [4.481, 8.405, 22.12], [5.596, 10.155, 21.834], [3.952, 4.948, 19.83], [5.089, 4.842, 18.008], [1.037, 8.188, 16.604], [0.674, 1.404, 23.647], [8.316, 6.656, 21.637], [1.963, 8.725, 19.361], [4.716, 10.145, 18.052], [5.605, 8.268, 17.986], [3.115, 4.907, 23.596], [8.114, 6.796, 19.539], [0.345, 6.65, 21.834], [1.443, 3.821, 18.46], [4.39, 8.341, 19.988], [9.785, 10.012, 18.044], [8.467, 10.236, 19.459], [7.178, 1.116, 18.77], [0.347, 3.154, 21.834], [3.065, 10.153, 21.636], [1.977, 1.121, 19.101], [9.732, 4.902, 22.121], [9.333, 3.294, 17.766], [9.13, 4.912, 19.856], [9.847, 2.488, 12.365], [3.424, 3.323, 13.584], [8.366, 1.407, 23.596], [1.818, 10.152, 23.221], [0.269, 8.312, 18.409], [1.02, 3.451, 12.601], [4.054, 3.01, 17.945], [9.732, 1.404, 22.12], [5.923, 1.404, 23.649], [7.067, 6.654, 23.223], [8.272, 2.976, 19.341], [3.116, 8.404, 23.594], [2.97, 6.824, 19.52], [3.116, 1.405, 23.589], [9.489, 8.37, 20.082], [8.363, 4.905, 23.592], [4.481, 4.905, 22.121], [1.144, 6.372, 18.962], [8.367, 8.404, 23.596], [8.316, 10.155, 21.639], [10.431, 4.964, 17.947], [5.595, 3.154, 21.835], [3.066, 6.654, 21.637], [5.924, 8.406, 23.647], [5.48, 1.562, 16.321], [0.343, 10.153, 21.834], [7.113, 8.66, 19.237], [4.484, 1.404, 22.118], [7.07, 10.154, 23.225], [5.595, 6.656, 21.833], [7.709, 2.51, 14.196], [0.401, 0.81, 12.03], [2.554, 1.079, 15.692], [2.948, 5.61, 15.153], [2.664, 0.413, 11.704], [9.315, 6.822, 17.991], [4.176, 7.644, 12.679], [9.188, 7.812, 15.446], [7.198, 6.146, 15.496], [5.473, 1.632, 18.048], [5.672, 0.408, 12.476], [6.678, 8.492, 16.318], [7.27, 3.636, 15.548], [6.43, 3.474, 18.629], [2.633, 9.307, 15.118], [7.366, 7.964, 13.663], [0.654, 1.396, 17.078], [4.082, 0.205, 13.478]]}, "structure_after_r2SCAN": {"cell_angstrom": [10.5, 10.5, 29.0], "elements": "Si O Si O Si O Si Si O O O Si O Si O O O Si O O O O Si O Si O O O O Si O O O O O O Si Si Si Si Si O O O O O Si O O O O O O O O O Si O O O Si Si O O O Si O Si O O Si Si O O Hf Hf O O Hf O Hf O O O O Hf Hf O Hf O Hf O O Hf O O O O O Hf O Hf O O O O Hf O O O O Hf O O Hf O O Hf Hf O O Hf O Hf Hf O Hf O O O Hf O O O Hf O O O O O O Hf Hf O Ti O O Na Na O Ti O O Ti Ti O O O Na O Na O", "tags": "010100001111110111111101100110010010111010000111100000100001010011010010121221122121122112221112211121211111221211112211122212121221221222121222111111111111111111", "positions_angstrom": [[3.743, 9.258, 7.447], [5.149, 1.145, 10.895], [0.996, 9.025, 6.606], [2.642, 5.134, 11.504], [5.669, 6.847, 7.613], [3.729, 0.395, 7.661], [1.188, 6.043, 6.286], [9.689, 3.949, 6.055], [5.543, 8.978, 12.077], [2.424, 8.206, 12.267], [5.424, 3.768, 11.122], [8.749, 1.147, 9.505], [10.267, 8.816, 12.248], [1.263, 5.773, 10.952], [6.398, 7.084, 9.038], [0.412, 6.005, 16.17], [5.119, 5.118, 16.03], [6.008, 5.086, 11.877], [0.363, 4.707, 10.109], [9.194, 10.23, 10.22], [6.11, 4.939, 13.507], [0.44, 6.324, 12.224], [3.985, 4.706, 6.408], [7.328, 5.438, 10.987], [2.61, 3.655, 12.229], [5.349, 4.508, 5.482], [6.988, 3.467, 7.316], [8.939, 2.3, 10.58], [6.138, 1.843, 13.644], [10.188, 5.199, 8.721], [9.614, 4.097, 7.682], [7.5, 10.355, 12.307], [8.946, 6.193, 9.005], [3.477, 3.138, 6.646], [1.48, 7.088, 10.028], [4.702, 2.614, 8.728], [6.456, 5.071, 15.095], [0.214, 7.533, 15.665], [4.633, 2.589, 10.367], [4.295, 1.884, 7.343], [7.642, 7.883, 15.233], [2.595, 9.152, 6.298], [4.532, 5.652, 7.658], [8.241, 4.316, 5.35], [0.747, 9.041, 8.217], [3.101, 2.65, 11.002], [0.919, 7.79, 12.725], [7.853, 7.937, 10.978], [1.072, 7.685, 14.308], [8.18, 1.117, 6.311], [0.695, 7.567, 5.939], [9.844, 1.242, 8.321], [0.072, 10.287, 6.118], [0.232, 5.026, 5.469], [1.367, 9.725, 10.44], [2.716, 5.594, 5.883], [6.854, 4.629, 6.164], [5.634, 1.477, 6.531], [7.288, 1.22, 8.722], [8.282, 3.664, 12.856], [9.772, 1.103, 6.669], [7.2, 8.769, 12.2], [5.046, 8.304, 7.111], [3.22, 8.6, 8.84], [4.991, 6.33, 11.719], [7.667, 6.652, 9.975], [6.85, 6.189, 6.674], [1.711, 8.545, 9.405], [0.929, 5.877, 7.897], [10.278, 2.436, 5.871], [10.456, 10.058, 11.216], [7.044, 1.832, 7.226], [4.158, 7.224, 17.861], [3.143, 3.616, 21.694], [4.126, 1.9, 14.79], [1.894, 7.108, 23.28], [5.997, 5.363, 23.704], [6.549, 6.709, 18.641], [3.424, 10.669, 19.568], [0.747, 5.359, 23.707], [1.894, 3.611, 23.28], [4.533, 1.888, 20.06], [8.392, 3.61, 21.694], [9.522, 1.893, 20.122], [9.268, 1.743, 14.133], [9.806, 8.858, 22.176], [7.144, 3.611, 23.281], [4.176, 7.475, 14.284], [2.903, 3.342, 19.538], [0.75, 8.859, 23.701], [4.556, 8.863, 22.176], [5.671, 10.612, 21.891], [4.065, 5.395, 19.895], [5.187, 5.275, 18.05], [1.061, 8.555, 16.595], [0.749, 1.861, 23.703], [8.391, 7.114, 21.694], [2.098, 9.176, 19.293], [4.843, 10.556, 18.112], [5.704, 8.667, 18.018], [3.19, 5.364, 23.652], [8.213, 7.254, 19.587], [0.42, 7.107, 21.891], [1.579, 4.299, 18.533], [4.482, 8.778, 20.055], [9.895, 10.461, 18.089], [8.577, 10.686, 19.497], [7.289, 1.559, 18.794], [0.422, 3.611, 21.89], [3.14, 10.61, 21.693], [2.096, 1.571, 19.164], [9.807, 5.359, 22.177], [9.441, 3.72, 17.852], [9.222, 5.359, 19.922], [9.877, 2.538, 12.346], [3.48, 3.458, 13.581], [8.441, 1.864, 23.652], [1.893, 10.609, 23.278], [0.363, 8.747, 18.423], [1.07, 3.475, 12.608], [4.155, 3.445, 17.998], [9.807, 1.861, 22.176], [5.998, 1.861, 23.706], [7.142, 7.112, 23.279], [8.356, 3.415, 19.399], [3.191, 8.861, 23.651], [3.068, 7.265, 19.57], [3.191, 1.863, 23.646], [9.599, 8.826, 20.126], [8.438, 5.362, 23.649], [4.556, 5.362, 22.177], [1.223, 6.834, 19.058], [8.442, 8.862, 23.652], [8.391, 10.612, 21.695], [10.526, 5.391, 18.053], [5.67, 3.611, 21.892], [3.141, 7.111, 21.694], [5.999, 8.864, 23.703], [5.52, 1.918, 16.357], [0.418, 10.61, 21.89], [7.228, 9.107, 19.235], [4.559, 1.861, 22.175], [7.145, 10.611, 23.281], [5.67, 7.113, 21.889], [7.752, 2.669, 14.198], [0.399, 0.839, 12.036], [2.66, 1.267, 15.733], [3.018, 5.663, 15.06], [2.687, 0.461, 11.723], [9.4, 7.258, 18.038], [4.206, 7.71, 12.621], [9.229, 8.121, 15.446], [7.363, 6.329, 15.495], [5.571, 2.062, 18.081], [5.721, 0.492, 12.493], [6.702, 8.706, 16.288], [7.356, 3.813, 15.562], [6.531, 3.91, 18.654], [2.694, 9.475, 15.104], [7.389, 8.092, 13.649], [0.768, 1.731, 17.115], [4.138, 0.309, 13.515]]}, "run_times": ["melt and quench of 2 cells with the learned potential PET-MAD, 64 runs (162 atoms): 1,758 to 5,861 s each on 4 vCPUs (AMD EPYC, Intel Xeon).", "r²SCAN relaxation, 127 runs (162 atoms): 90 to 885 s each on 16 vCPUs (AMD EPYC, Intel Xeon).", "HSE06 single point, 4 runs (162 atoms): 445 to 780 s each on 16 vCPUs (AMD EPYC, Intel Xeon)."]}